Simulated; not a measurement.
{"formula": "Pd2Ge", "space_group": "P-62m", "property": "orbital make-up of the electronic states", "method": {"name": "r²SCAN, with Löwdin's projections of the states", "program": "our DFT code", "known_error": "In our tests on 61 crystals, our DFT code and VASP agreed within 0.05 eV on a centre and 1 point on a share nine times in ten, but another choice of orbitals often changes a share by 10 to 60% of itself, and typically moves a centre by 0.1 eV, or by 0.3 for an early metal's d and 0.7 for a metal's p."}, "notes": ["Our DFT code projects the states on free atoms' orbitals, made orthogonal by Löwdin's method, and our own script averages over energy, so counts and shares are approximate.", "A shell's centre is the mean energy of the middle 80% of its filled states, over all its element's atoms, and its marks are the means around their 10% and 90% points. Its count includes its share of the bonds, so a formally empty shell has one too.", "Energies are from the Fermi level, and states are counted down to −12 eV, or −17 for Ge 4s and Ge 4p. A shell may have gaps between its marks, so its centre is a mean and needn't be a level. Weight in a distant band can pull a mark far out, and the centre too.", "Densities of states are of both spins, and are converged to about 5%, except beside narrow peaks and in dips. Those at the Fermi level are averaged over about 0.1 eV, so beside a steep edge they take in its tail.", "The rest of the states lies in shells that aren't named, such as most elements' outer s, or in no orbital, as between the atoms. Most metals' empty p shells aren't projected on, so their neighbours' counts and shares take in part of that weight."], "caution": "The crystal's structure or ground state is in some doubt; see the notes after the results.", "structure": {"cell": {"a": 6.66, "c": 3.526}, "sites": [["Pd", "3f", 0.3935, 0, 0], ["Pd", "3g", 0.7333, 0, 0.5], ["Ge", "1a", 0, 0, 0], ["Ge", "2d", "1/3", "2/3", 0.5]], "relaxed_in": "r²SCAN", "starting_structure": "a calculated one from the Materials Project"}, "values": {"filled_shells": {"Pd 4d": {"electrons_per_atom": 9.3, "centre_eV": -3.28, "lower_mark_eV": -5.4, "upper_mark_eV": -1.6}, "Ge 4s": {"electrons_per_atom": 1.4, "centre_eV": -9.35, "lower_mark_eV": -10.8, "upper_mark_eV": -2.4}, "Ge 4p": {"electrons_per_atom": 2.7, "centre_eV": -4.17, "lower_mark_eV": -6.2, "upper_mark_eV": -0.8}}, "states_at_the_fermi_level_per_eV_per_atom": 0.21, "mean_states_per_eV_per_atom_in_ranges_from_the_fermi_level": {"−1.5 to 0 eV": 0.49, "−0.3 to 0 eV": 0.25, "0 to 0.3 eV": 0.19, "0 to 1.5 eV": 0.26}, "shares_at_the_fermi_level_percent": {"Pd 4d": 41, "Ge 4p": 41, "Ge 4s": 8, "the rest": 10}, "states_at_the_fermi_level_per_eV_per_atom_of_its_element": {"Pd 4d": 0.13, "Ge 4s": 0.053, "Ge 4p": 0.26}}, "ground_state": {"method": "r²SCAN", "program": "our DFT code", "energy_above_hull_meV_per_atom": 0, "magnetic_order": "none"}, "notes_on_the_results": {"notes": ["Within 1.5 eV of the Fermi level the density of states, per eV and atom and averaged over about 0.1 eV, is highest (0.95) at the lower end of that range. Within 1.5 eV of the Fermi level it is lowest (0.14) at +0.50 eV.", "The remaining notes are on the crystal's structure and ground state.", "Learned potentials relaxed some other structures of this formula and put them higher, and DFT didn't calculate them, so one may still be lower."]}, "run_times": {"this_property": ["Our DFT code, r²SCAN single point with density of states (9 atoms, 360 k-points, 2,736-point k-mesh for the density of states): 22 s on 16 vCPUs (AMD EPYC)."]}}